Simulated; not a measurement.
{"material": "amorphous SiO₂/largely crystalline HfO₂ with an oxide layer of 50% Ge and 50% Li, at 3.6×10¹⁴ cations/cm²", "family": "thinner and thicker dipole layers between amorphous silica and largely crystalline hafnia", "design": {"dopant": "Li", "codopant": "Ge", "share": 50, "cations": 4}, "added_cations_1e14_per_cm2": {"Ge": 1.81, "Li": 1.81}, "method": "Learned potentials made this structure. NEP89 quenched the two films, and PET-MAD relaxed them, and then, with every mass set to 25 u, melted the middle of the stack at 5000 K, held it at 3200 K for 4.5 ps, cooled it to 1400 K in 9 ps and then to 100 K, and relaxed it. r²SCAN in our DFT code at 500 eV (PAW, Γ point, dipole correction) then relaxed it for up to 12 steps, towards 0.12 eV/Å. Atoms tagged 0 stayed where the potentials put them, and those tagged 2 moved as one body. The undoped stacks' and crystalline oxides' values were calculated beforehand in our DFT code, with the same PAW files. A threshold shift is the vacuum step of a blank, which is the same stack with a layer of HfO₂, less this stack's. The blank's layer has as many cations as this one. What HSE06 adds to the blank is taken from a blank with eight. No cell was tested for whether bonds still join the silica to the hafnia.", "check_against_measurements": {"summary": "At these doses this method failed its check, on La, Al and Y. With 4 cations their shifts from the blank were 0.165 V off (root mean square), where predicting no shift gives 0.166, and with 12 they were 0.37 V off, against 0.29. From the stack with no layer, which wasn't the check's zero, they were 0.05 and 0.20 V off. At both doses the three came out in the measured order, and differences between them were 0.04 and 0.31 V off, against 0.26 and 0.47 for predicting none. The measured values were interpolated or scaled from other doses. The other elements, and the gap, thickness and energy, are unchecked.", "properties": {}}, "limits": "There is no silicon channel, gate metal or fixed charge, and the layer was put at the interface by hand. The potentials have no explicit long-range electrostatics. PET-MAD's energies favour large dipoles more than r²SCAN's do, so it probably exaggerates differences between layers. The slab's free faces can set its gap. The melt's height is fixed by an assumed volume for each oxide, which the added thickness mostly repeats.", "zero_of_the_shifts": "The blank only adds HfO₂ to HfO₂, which should shift nothing, yet its vacuum step lies 0.21 ± 0.05 V from that of the stack with no layer, for an unknown cause. So the zero of these shifts is unsure by about that much, and those from the blank were mostly more negative than the measured ones.", "cells": 126, "threshold_shift_V": {"mean": -0.476, "standard_error": 0.076}, "added_thickness_angstrom": {"mean": 0.917, "standard_error": 0.026}, "slab_gap_r2SCAN_plus_HSE06_opening_eV": {"mean": 4.934, "standard_error": 0.055}, "energy_per_cation_from_crystalline_oxide_eV": {"mean": -0.224, "standard_error": 0.064}, "single_cells_shifts_V": [-0.29, -1.73, 0.42, -0.14, 0.4, -1.55, 0.11, 0.34, -2.06, -1.13, 0.11, 0.73, -1.49, -1.02, 0.21, -0.48, -1.06, 0.43, -0.31, -1.1, 0.24, 0.33, -0.9, -0.02, 0.04, 0.61, -0.99, -1.44, -0.52, -0.77, -1.02, -0.53, -1.36, -0.97, -0.41, -0.6, 0.46, 0.73, -1.27, -0.61, -0.42, -0.23, -0.39, -1.5, 1.47, 0.48, -1.32, 0.49, -1.09, -0.25, -0.6, -1.39, 1.11, 0.46, -0.37, -1.83, -0.38, -0.29, -1.17, -0.19, -0.6, -0.75, -0.21, -1.65, 0.17, -1.47, -0.39, 0.65, -0.89, -0.39, 1.4, 0.7, -0.92, -0.87, -0.73, 0.5, -0.54, -1.1, -1.64, 1.39, -0.52, -0.74, -0.42, 0.25, -0.41, -0.23, -1.04, -1.77, 0.8, -0.06, -1.44, 0.29, -0.94, -0.21, -1.26, -0.24, -2.5, -0.86, 0.13, -2.03, -0.82, -1.97, -0.5, -0.97, 0.1, 0.15, -0.74, 0.82, -0.62, -0.48, -0.82, -2.11, -0.24, 0.47, -0.25, -0.4, -1.51, -2.94, 0.04, 0.44, -0.73, 0.58, -1.97, -0.93, 1.28, 0.68], "report": "Means over 126 cells, each ± its standard error. Learned potentials melted, quenched and relaxed them, and r²SCAN relaxed their middles further.\nLeft out: 1 because an atom of the melt reached an outer face; 1 because the gap was under 0.2 eV.\nThreshold shift from the blank: −0.48 ± 0.08 V. Single cells scatter by 0.86 V, with quartiles of −1.02, −0.45 and +0.14 V.\nThat is a dipole of −0.35 ± 0.06 D for each added cation, counted positive where the hafnia's side is positive.\nFrom the stack with no layer, the shift would be −0.26 ± 0.07 V. At this dose that zero came nearer the measurements, on the three elements that were compared.\nFormal ionic charges on the same atoms, with no electronic screening, would give −1.18 ± 0.28 V from the blank.\nIn 4 of the cells, HSE06 at fixed atoms moves the shift by −0.01 ± 0.01 V. That isn't included.\nNo measured shift was compared for Ge.\nNo measured shift was compared for Li.\nGe: effective coordination number 4.1, with Ge–O bonds of 1.77 Å. Of its oxygens, 34% also bind Si and 66% Hf. Its depths have a standard deviation of 1.6 Å.\nLi: effective coordination number 3.1, with Li–O bonds of 1.97 Å. Of its oxygens, 54% also bind Si and 67% Hf. Its depths have a standard deviation of 2.3 Å.\nAgainst the stack with no layer, Si–O–Si bridges change by −1.0 ± 0.2 a cell, and oxygens on just one Si by +2.1 ± 0.3. Against the blank, whose HfO₂ itself opens about two bridges, they change by +0.5 ± 0.2 and −0.9 ± 0.4.\nThickness added to the stack with no layer: +0.92 ± 0.03 Å. The melt was held 0.87 Å taller, by an assumed 23.9 Å³ for each added cation with its oxygen, so this thickness mostly repeats an input.\nGap of the whole slab: 4.93 ± 0.05 eV, against 5.13 in the blank. It is r²SCAN's mean of 3.85 eV, plus the 1.08 eV that HSE06 adds in 4 of the cells.\nIn r²SCAN the highest filled state lies 94% on O, with 38% in the two unmelted outer layers. In r²SCAN the lowest empty state lies 47% on O, 40% on Hf, 6% on Ge, 5% on Si, with 48% in the two unmelted outer layers. A state's shares are as our DFT code divides it among the atoms, and another division would give other shares.\nEnergy to take in a cation from GeO₂ (space group 136, relaxed in r²SCAN in VASP) and Li₂O (space group 225, relaxed in r²SCAN in VASP): −0.22 ± 0.06 eV. It includes what the fast quench leaves in the glass.\nThe blank's layer has as many cations as this one. What HSE06 adds to the blank is taken from a blank with eight. No cell was tested for whether bonds still join the silica to the hafnia.\nr²SCAN's root mean square force on the melted atoms was 0.18 eV/Å before it relaxed them. The largest force left in a cell has a median of 0.10 eV/Å, and is at most 2.20.", "run_times": ["melt and quench of 2 cells with the learned potential PET-MAD, 64 runs (153 atoms): 1,897 to 5,195 s each on 4 vCPUs (AMD EPYC, Intel Xeon).", "r²SCAN relaxation in our DFT code, 127 runs (153 atoms): 91 to 842 s each on 16 vCPUs (AMD EPYC, Intel Xeon).", "HSE06 single point in our DFT code, 4 runs (153 atoms): 380 to 517 s each on 16 vCPUs (AMD EPYC)."]}